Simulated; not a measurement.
{"formula": "YCo3", "space_group": "R-3m", "property": "a calculation that gave no result", "of": {"calculation": "small strains"}, "method": {"name": "small strains, for the crystal as relaxed in r²SCAN", "program": "The DFT code for the ground state"}, "notes": ["The remaining notes are on the crystal's structure and ground state.", "r²SCAN puts the magnetic metals Cr, Fe and Co too low in energy beside many of their compounds, so one that has been made can seem unstable, most of all where that element is among its competing phases.", "r²SCAN can give a metal moments that are too large, or that the real one lacks, and can choose the wrong order."], "structure": {"cell": {"a": 5.036, "c": 24.078}, "sites": [["Y", "3a", 0, 0, 0], ["Y", "6c", 0, 0, 0.142], ["Co", "3b", 0, 0, 0.5], ["Co", "6c", 0, 0, 0.3276], ["Co", "18h", 0.1737, 0.8263, 0.2531]], "relaxed_in": "r²SCAN", "starting_structure": "a measured one from the Crystallography Open Database"}, "ground_state": {"method": "r²SCAN", "program": "dft", "energy_above_hull_meV_per_atom": 42, "magnetic_order": "ferromagnetic"}, "notes_on_the_results": {"notes": ["A strained cell's electrons did not reach self-consistency."]}, "run_times": {"this_calculation": ["r²SCAN relaxation in a fixed cell for the elastic constants, with its SCF unconverged, 4 runs (12 atoms, 13×13×13 k-mesh, spin-polarised): 14 to 33 min each on 16 vCPUs (AMD EPYC), summing to 88 min."]}}